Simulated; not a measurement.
{"formula": "CaVF4", "space_group": "I4_1md", "property": "lattice thermal conductivity", "of": {"temperature_K": 600}, "method": {"name": "the phonons' Boltzmann equation with three-phonon, four-phonon and isotope scattering but none by spins, and wave-like tunnelling between branches, on forces from r²SCAN+U", "program": "The DFT code, phono3py 4.13 and FourPhonon 1.3, with our own scripts for the force constants", "known_error": "In our tests near 300 K, some in PBEsol, crystals that were too anharmonic for this method or had imaginary modes came out at 0.3 to 4 times the measured value."}, "notes": ["The crystal is taken as perfectly ordered, and any mixing of its elements on one kind of site, as in a solid solution, would usually lower the conductivity, and greatly if their masses differ widely.", "The forces are those of the ferromagnetic state that was calculated, at 0 K. Heat that the spins carry is left out, and so is their scattering of phonons. That scattering would lower the lattice's part, above all where the spins are disordered. In our test at 300 K, MnF₂, MnO and MnTe, and NiO and Fe₂O₃ with a U, came out at 0.7 to 1.4 times their measured conductivities, but Cr₂O₃ at 3.4 times.", "An element's sites are numbered in the order in which the structure lists them.", "Wavevectors q are in the reciprocal axes of the conventional cell.", "The remaining notes are on the crystal's structure and ground state.", "In our tests on five chlorides and bromides, the gap in r²SCAN with a U was up to 1.5 eV too narrow. We have tested no fluoride, whose gap may be several eV too narrow.", "r²SCAN+U can choose the wrong magnetic order, or give one to a crystal that really has none."], "caution": "Some of these results are doubtful; see the notes after them.", "values": {"conductivity_W_per_m_K": null}, "structure": {"cell": {"a": 7.058, "c": 6.789}, "sites": [["Ca", "4a", 0, 0, 0], ["V", "4a", 0, 0, 0.4988], ["F", "8b", 0, 0.1893, 0.2655], ["F", "8b", 0, 0.1988, 0.736]], "relaxed_in": "r²SCAN+U (U = 1 eV on V)", "starting_structure": "a calculated one from the Alexandria database"}, "ground_state": {"method": "r²SCAN+U", "program": "dft", "energy_above_hull_meV_per_atom": 55, "magnetic_order": "ferromagnetic", "kind_of_order_is_decided_in_this_method": false}, "notes_on_the_results": {"notes": ["The conductivity isn't settled, since in displacements as large as thermal motion's at 600 K the cubic forces are 30.8% of the harmonic ones, and we trust force constants of the lattice at rest only up to 30%. Its phonons' widths are on average 6.1% of their frequencies. The fitted force constants give no imaginary phonon.", "The solution itself came to 2.92 W/(m K), as a mean over directions. That and the figures below may be far off, and count as no values. In our tests, crystals that were too anharmonic mostly came out at 0.4 to 0.9 times their measured conductivities, but CuI at 4 times. The force constants were fitted to the forces in 118 randomly displaced supercells, with Born charges found by perturbation theory with PBEsol+U, on the crystal as relaxed in that, with a U of 2.4 eV on V.", "By direction, the solution came to 2.57 W/(m K) in the plane of a and b, and 3.61 along c.", "The heat capacity is 2.82 MJ/(m³ K). In displacements as large as classical thermal motion's, the cubic forces are 31% of the harmonic ones. The strongest bonds set that figure, which says little of a loosely held atom. Over all the modes, most of which carry little heat, the phonons' widths are on average 6.1% of their frequencies, and would be 4.0% without four-phonon scattering. Four-phonon collisions make 25% of the scattering of those that carry the heat.", "Half of the heat is carried by phonons below 80 cm⁻¹, and nine tenths below 225, in a spectrum that reaches 529. Half is carried by free paths of over 4.7 nm, in modes that hold 2.2% of the heat capacity. Half is carried by phonons that are faster than 2.9 km/s, and half by those that live longer than 1.4 ps. These medians follow whichever modes still carry the heat, so more scattering can raise them.", "By frequency, in steps of 50 cm⁻¹ from zero, the shares of the heat are 23, 36, 17, 10, 5 and 5%, with 3% above 300. By branch, counted from the lowest at each wavevector, the first 6 carry 23, 21, 6, 9, 5 and 7%, and the other 30 together 29%.", "These are the 8 modes with the largest shares of the heat on this mesh of 686 wavevectors, each with its number of equivalent wavevectors, its frequency, speed and lifetime, and their joint share: branch 4 at q = (1/7, 0, 1/7), ×8, 63 cm⁻¹, 6.2 km/s, 4.0 ps, 3.3%; branch 2 at q = (1/7, 0, 0), ×4, 19 cm⁻¹, 2.8 km/s, 30 ps, 2.9%; branch 2 at q = (1/7, 0, 1/7), ×8, 36 cm⁻¹, 3.6 km/s, 9.9 ps, 2.7%; branch 1 at q = (1/7, 0, 1/7), ×8, 21 cm⁻¹, 2.7 km/s, 15 ps, 2.3%; branch 4 at q = (1/7, 1/7, 1/7), ×8, 70 cm⁻¹, 5.9 km/s, 3.0 ps, 2.0%; branch 6 at q = (1/7, 0, 2/7), ×8, 102 cm⁻¹, 6.4 km/s, 2.1 ps, 1.5%; branch 2 at q = (0, 0, 1/7), ×2, 20 cm⁻¹, 2.9 km/s, 25 ps, 1.3%; branch 1 at q = (0, 0, 1/7), ×2, 20 cm⁻¹, 2.9 km/s, 25 ps, 1.3%. The modes nearest Γ also stand for the longer waves that the mesh misses, so their shares, and those of the lowest frequencies, depend on the mesh. The four-phonon rates are sampled at random, so the lifetime and share of a mode that is scattered mostly that way can be far off.", "It would be 31% higher without four-phonon scattering, the same with one isotope of each element, and 1% lower by relaxation times, which treat every collision as resisting the flow. Tunnelling between modes gives 27% of it, or 0.78 W/(m K), which is left out of the shares of the heat above. Our own correction for the longest sound waves, which phono3py's mesh samples poorly, gives 6% of the conductivity. In grains of 100 nm, whose walls scatter every phonon, it is 2.69 W/(m K), or 92% as much. That includes 0.78 W/(m K) of tunnelling, which was calculated again with the walls' scattering added to the modes' widths. Of the heat in those grains, tunnelling aside, half is carried below 90 cm⁻¹ and nine tenths below 237, and the lowest three branches carry 46%. With tunnelling, the conductivity within such a grain is 2.38 W/(m K) along a, 2.38 along b and 3.30 along c. Tunnelling isn't calculated again for the mean values without four-phonon scattering and with one isotope of each element, but is held at 0.78 W/(m K).", "By the fitted force constants, the lowest optical mode at Γ is 43 cm⁻¹, moving the atoms mostly perpendicular to c, with 100% of its kinetic energy on F (53% on F1 and 47% on F2); and the lowest mode of the waves that double the cell, at the zone-boundary point q = (0, 0, 1), is 40 cm⁻¹, moving the atoms mostly perpendicular to c, with 45% of its kinetic energy on Ca, 36% on F (25% on F1 and 11% on F2) and 19% on V. Under 40 cm⁻¹ the fit can be off by tens of cm⁻¹, and can hide a weak instability. A mode can be low because its atoms are heavy, so these shares needn't show which atom is held most loosely.", "At 600 K its phonons are strongly damped. Heat then also shifts their frequencies, which is left out, and can change the value by a third or more.", "A separate calculation of its harmonic spectrum, by frozen waves, found no imaginary mode at its own wavevectors.", "The remaining notes are on the crystal's structure and ground state.", "The crystal's relaxation began in space group Fdd2 with 12 atoms in the primitive cell, and ended within 0.03 Å of the higher symmetry of space group I4_1md.", "The magnetic order is undecided, since the lowest states are too close to rank with confidence.", "The gap depends on the order: in r²SCAN+U and on the same k-points, another state, with opposed spins and no net moment, has a gap that is 0.20 eV wider."]}, "run_times": {"this_property": ["Drawing of randomly displaced supercells: 1 s on 4 vCPUs (AMD EPYC).", "r²SCAN+U single point, 104 runs (spin-polarised): from 9 s (48 atoms, 4 k-points) to 33 s (60 atoms, 2×2×2 k-mesh) on 16 vCPUs (AMD EPYC), summing to 24 min.", "r²SCAN+U single point, 18 runs (spin-polarised): from 16 s (36 atoms, 4 k-points) to 27 s (60 atoms, 2 k-points) on 4 vCPUs (AMD EPYC), summing to 6.0 min.", "PBEsol+U single point (12 atoms, 4×4×4 k-mesh, spin-polarised): 13 s on 4 vCPUs (AMD EPYC).", "PBEsol+U relaxation (12 atoms, 4×4×4 k-mesh, spin-polarised, 6 steps): 19 s on 4 vCPUs (AMD EPYC).", "PBEsol+U relaxation (12 atoms, 6×6×6 k-mesh, spin-polarised, 2 steps): 12 s on 16 vCPUs (AMD EPYC).", "PBEsol+U single point with band energies (12 atoms, 6×6×6 k-mesh, bands at 67 k-points, spin-polarised): 20 s on 16 vCPUs (AMD EPYC).", "PBEsol+U single point with band energies (12 atoms, 6×6×6 k-mesh, bands at 18 k-points, spin-polarised): 24 s on 4 vCPUs (AMD EPYC).", "PBEsol+U DFPT permittivity and Born charges with their ground state (12 atoms, 105 k-points, further k-points of its own for the field's response, spin-polarised): 26 s on 16 vCPUs (AMD EPYC).", "phono3py and FourPhonon, phonon Boltzmann transport with three-phonon scattering and randomly sampled four-phonon processes, after a fit of force constants to given forces (12 atoms, 686 three-phonon q-points): 3.1 min on 16 vCPUs (AMD EPYC).", "Together these used 8.1 vCPU-hours."]}}